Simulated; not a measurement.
{"formula": "Co2NbSn", "space_group": "Fm-3m", "property": "Mössbauer parameters", "of": {"nucleus": "119Sn"}, "method": {"name": "r²SCAN", "program": "dft", "known_error": "In our tests its isomer shifts missed 27 measured ones by 0.12 mm/s on average, and its splittings were typically a quarter off, and too large for tin(II)."}, "notes": ["The parameters are for atoms at rest. Velocities are for the γ ray of 23.87 keV. The splitting has the sign of eQVzz, for the excited level's tabulated quadrupole moment Q of −132 mb (Stone, IAEA, INDC(NDS)-0833, 2021).", "The hyperfine field rests on the calculated magnetic order, leaves out its orbital and dipolar parts, and isn't given as a value. At Sb in Pd₂MnSb it was 15% too large (Phys. Rev. C 13, OSTI 7362589).", "The isomer shift is against CaSnO₃ or SnO₂, from the density at the nucleus by a straight line that is fitted to the measured shifts of 27 sites. How well it ranks similar crystals hasn't been tested.", "Spin–orbit coupling is left out, which can move the gradients at and beside Sn. In our tests it moved some heavy elements' by next to nothing, and Bi's in Bi₂Se₃ by over half.", "The gradients are those of the magnetic state, whose order, uneven filling of the orbitals or slight distortion can give a site a gradient or an asymmetry that the structure's symmetry forbids.", "The remaining notes are on the crystal's structure and ground state.", "r²SCAN puts the magnetic metals Cr, Fe and Co too low in energy beside many of their compounds, so one that has been made can seem unstable, most of all where that element is among its competing phases.", "r²SCAN can give a metal moments that are too large, or that the real one lacks, and can choose the wrong order."], "values": {"sites": {"Sn": {"isomer_shift_mm_per_s": 1.1, "quadrupole_splitting_mm_per_s": 0.01, "Vzz_1e21_V_per_m2": -0.091, "asymmetry": 0.12, "Vzz_axis": "along ⟨100⟩", "contact_hyperfine_field_T": null}}}, "structure": {"cell": {"a": 6.161}, "sites": [["Co", "8c", 0.25, 0.25, 0.25], ["Nb", "4a", 0, 0, 0], ["Sn", "4b", 0.5, 0.5, 0.5]], "relaxed_in": "r²SCAN", "starting_structure": "a calculated one from the Open Quantum Materials Database"}, "ground_state": {"method": "r²SCAN", "program": "dft", "energy_above_hull_meV_per_atom": 95, "magnetic_order": "ferromagnetic"}, "notes_on_the_results": {"notes": ["At Sn the calculation gives a contact hyperfine field of +19.2 T, counted as positive along the crystal's net spin moment.", "By Löwdin's projections, Sn's valence shell holds 1.26 s and 3.23 p electrons, of which the p orbital along the axis of Vzz holds 1.08 electrons, and the two across it 1.08 each on average. These counts move charge from anions to cations, so they compare only between sites with like neighbours, and to about 0.03 electron. In our tests an imbalance of under 0.2 electron followed the gradient poorly. In a few test crystals an s electron was worth about +3.6 mm/s of shift, and a p electron −0.4.", "The structure's symmetry would allow no gradient at Sn, but the calculated crystal lies slightly off that symmetry, by too little to be shown.", "The remaining notes are on the crystal's structure and ground state.", "The crystal's relaxation began in space group Pmma with 16 atoms in the primitive cell, and ended within 0.03 Å of the higher symmetry of space group Fm-3m."]}, "run_times": {"this_property": ["r²SCAN single point with electric field gradients, 2 runs (16 atoms, spin-polarised): 76 s (360 k-points) and 1.7 min (864 k-points) on 16 vCPUs (AMD EPYC).", "r²SCAN single point (16 atoms, 360 k-points, spin-polarised): 55 s on 16 vCPUs (AMD EPYC).", "Together these used 62 vCPU-minutes."]}}